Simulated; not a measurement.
{"formula": "Sr2TaO4", "space_group": "I4/mmm", "property": "relaxed structure and formation energy", "method": {"name": "r²SCAN", "program": "dft", "known_error": "On oxides and halides in our tests, it missed measured formation enthalpies by 0.07 eV per atom and volumes by 1% on average. Its competing phases and elements may have used any of our builds. Put on one zero, their energies agreed within 0.13 meV per atom in nine of ten, but about one magnetic run in fifty ended in another state."}, "notes": ["A learned potential took the relaxation's first steps, and DFT finished it. No distortion of lower symmetry was looked for, except any that an order of spins or orbitals brings, so the crystal may be unstable against one.", "The values with spin–orbit coupling rest on a further run, with no atom moved and the spins started along c. All the others leave it out.", "The hull is built from a list of measured and predicted phases of these elements, in the same method. Most of those were relaxed by a learned potential and then loosely by DFT, which in a few left the potential's cell as it was.", "In our tests the cohesive energies of 22 transition metals missed by 0.4 eV per atom on average, and a compound carries its elements' errors in proportion.", "The states at the Fermi level are averaged over about 0.1 eV.", "A label such as O1 counts that element's sites, in the structure's order.", "The formation energy is relative to fcc Sr (ferromagnetic in r²SCAN, unlike the real metal; the moments lower that metal by about 8 meV per Sr atom), bcc Ta and O₂ molecules.", "Our list of phases has no other structure of this formula, so none was compared.", "Without a U, r²SCAN can turn an insulating oxide or halide with moments into a metal.", "r²SCAN can give a metal moments that are too large, or that the real one lacks, and can choose the wrong order."], "structure": {"cell": {"a": 4.005, "c": 12.707}, "sites": [["Sr", "4e", 0, 0, 0.3531], ["Ta", "2a", 0, 0, 0], ["O", "4c", 0, 0.5, 0], ["O", "4e", 0, 0, 0.1627]], "relaxed_in": "r²SCAN", "before_relaxation": {"source": "a calculated one from the Alexandria database", "space_group": "I4/mmm", "cell": {"a": 4.054, "c": 12.723}, "sites": [["Sr", "4e", 0, 0, 0.3537], ["Ta", "2a", 0, 0, 0], ["O", "4c", 0, 0.5, 0], ["O", "4e", 0, 0, 0.1623]]}}, "values": {"formation_energy_eV_per_atom": -3.063, "energy_above_hull_meV_per_atom": 88, "cohesive_energy_eV_per_atom": 6.34, "band_gap_eV": 0.0, "states_at_fermi_level_per_eV_per_atom": 0.26, "unenhanced_sommerfeld_coefficient_mJ_per_K2_per_mol_of_atoms": 0.61, "density_g_per_cm3": 6.85, "volume_Å3_per_atom": 14.56, "magnetic_order": "antiferromagnetic", "kind_of_order_is_decided_in_this_method": true, "net_moment_μB_per_formula_unit": 0.0, "formation_energy_with_spin_orbit_eV_per_atom": -3.063, "band_gap_with_spin_orbit_eV": 0.0, "states_at_fermi_level_with_spin_orbit_per_eV_per_atom": 0.26, "dimensions_of_bonding": 3, "is_polar": false, "nearest_neighbours_Å": {"Ta–O": 2.0, "Sr–O": 2.42}, "neighbours": {"Sr": "9 O (1 at 2.42, 4 at 2.74 and 4 at 2.84 Å)", "Ta": "6 O (4 at 2.00 and 2 at 2.07 Å) [TaO₆ octahedron]", "O1": "2 Ta at 2.00 Å (180° apart) and 4 Sr at 2.74 Å", "O2": "1 Ta at 2.07 Å and 5 Sr (1 at 2.42 and 4 at 2.84 Å)"}, "shortest_distances_of_other_pairs_Å": {"Sr–Ta": 3.39, "Sr–Sr": 3.73}, "lowest_mixture_of_other_formulas": [{"formula": "Sr6Ta2O11", "space_group": "P1", "share_of_atoms": 0.543, "formation_energy_eV_per_atom": -3.219, "structure_is_by_analogy": true}, {"formula": "Sr4Ta2O9", "space_group": "P2_1/c", "share_of_atoms": 0.429, "formation_energy_eV_per_atom": -3.276, "structure_is_from": "Alexandria"}, {"formula": "Ta", "space_group": "P-42_1m", "share_of_atoms": 0.029, "formation_energy_eV_per_atom": -0.01, "lies_below_the_elements_reference": true, "structure_is_from": "the Materials Project"}], "energy_above_that_mixture_meV_per_atom": 88}, "notes_on_the_results": {"notes": ["Through its 9 O, Sr shares faces with 5 Sr and 4 Ta, edges with 4 Sr, and corners with 8 Sr and 1 Ta. Through its 6 O, Ta shares faces with 8 Sr, and corners with 2 Sr and 4 Ta (Ta–O–Ta 180°).", "The relaxed crystal is itself among the listed phases, one built by analogy."]}, "run_times": {"relaxation_and_ground_state": ["The learned potential PET-MAD, first guess at the structure, which DFT may not use (7 atoms): 14 s on 4 vCPUs (AMD EPYC).", "r²SCAN single point, 10 runs: from 3 s (7 atoms, 200 k-points, light settings) to 13 s (14 atoms, 128 k-points, spin-polarised, light settings) on 4 vCPUs, summing to 55 s.", "r²SCAN single point, 4 runs (spin-polarised): from 9 s (14 atoms, 144 k-points, light settings) to 15 s (14 atoms, 576 k-points) on 16 vCPUs (AMD EPYC), summing to 48 s.", "r²SCAN relaxation, 7 runs: from 5 s (7 atoms, 864 k-points, 7 steps) to 38 s (14 atoms, 576 k-points, spin-polarised, 5 steps) on 16 vCPUs, summing to 94 s.", "r²SCAN single point with band energies (14 atoms, 576 k-points, bands at 130 k-points, spin-polarised): 50 s on 16 vCPUs (Intel Xeon).", "r²SCAN single point with density of states (14 atoms, 147 k-points, 1,176-point k-mesh for the density of states, spin-polarised): 23 s on 4 vCPUs (AMD EPYC).", "r²SCAN+SOC single point with density of states (14 atoms, 147 k-points, 1,176-point k-mesh for the density of states): 3.2 min on 16 vCPUs (Intel Xeon).", "Together these used 1.8 vCPU-hours."]}}